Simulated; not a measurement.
{"series": "Guests making the same hops into vacancies of amorphous W₄N, in which only the guest changes", "guest": "Sn", "host": "amorphous W₄N", "what": "One Sn atom on a site of W, hopping into a vacancy of that site's element beside it. A real glass needn't diffuse by vacancies, which can close up, above all when it's warm.", "method": "Plane-wave PAW DFT in our DFT code, in neutral cells at the host's own lattice, with a Gaussian smearing of 0.1 eV and no vibrational terms. r²SCAN relaxed the atoms to about 0.025 eV/Å, and ran climbing-image elastic bands to 0.06, at the one k-point (¼, ¼, ¼) and without the program's default test that a top has only one unstable direction. Its energies are single points with a search for lower electronic states, on a shifted 2×2×2 mesh, with a smooth cutoff centred on 510 eV, and are extrapolated to no smearing. PBEsol and RPBE have the same structures, scaled to the host's volume in that functional, with no relaxation or search of their own, so a very low barrier can come out negative. They start from r²SCAN's state, or for a foreign guest from V to Ni afresh, with a moment on it.", "search": "The learned potential PET-MAD-S 1.6 tried 24 random vacancies, each with up to three of its nearest like atoms. 24 stayed open at both ends of a hop with a barrier, and each took its easiest such hop. r²SCAN ran 12 of them for the host's own atom, and these are among those that it confirmed. So they aren't a fair sample of all its sites, and probably favour that atom over a guest. A guest starts from that atom's band. The potential also relaxed three bowed paths for it, and r²SCAN ran the lowest that went another way, if that was about as low. Other neighbours' hops, and the vacancy's way back round the guest, weren't tried.", "definitions": "The substitution energy is that of exchanging a host atom for the guest, with both elements as reservoirs. It and the binding count from any lower state to which the host relaxed once its atom was put back (host_settled_by_eV). A vacancy's formation energy is against its own element too. The binding is positive where the guest makes the vacancy cheaper to form. The barrier is the path's top over its start. The activation over the host's own atom is the guest's barrier, less that atom's on the same hop and less the binding. An element's reference is its crystal, relaxed in each functional: white (β) Sn; body-centred cubic W. A rate is (kT/h) exp(−barrier/kT), with that prefactor assumed, for a guest that is already at the start. It ignores the hop back, and so is no rate of diffusion. Neighbours lie within 0.45 Å of the sum of the two covalent radii. Charges and volumes are Bader's, and are null where the program warned of unstable basins at or beside the guest, and for Be, whose charges proved erratic. Moments are Hirshfeld's, and in a host that is otherwise no magnet a small one on the cell alone may be an artefact. atoms_near lists those within 3.6 Å of the guest, by their x, y and z from it in Å. band is at the one k-point, and gives each image's distance of the guest from its start in Å, and its energy in eV. Of the other bands, an unfinished one was usually stopped as too high, so its top is no saddle, and one to no well ends under 0.05 eV below its top. band's_warnings are the program's own codes. estimated_change_at_a_relaxed_volume_eV comes from the pressures and the bulk modulus, and isn't included in any value.", "lab_check": "This sort of host hasn't been checked. In metallic glasses, changes between guests in the main method's mean activation over the host's own atom missed those in measured activation energies of diffusion by 105% of their size.", "known_errors": "Sites differ, and one guest's barriers in one host scatter by a median 60% of their mean. A missed path leaves a barrier too high. Twice as many bowed paths from another seed moved 48 barriers by a mean of 0.000 eV (0.0% of their mean size). Going from the one k-point to the mesh moved 1309 barriers of voids and vacancies by a mean of 0.05 eV (5% of their mean size), and a 3×3×3 mesh then moved 16 voids' barriers by a mean of 0.02 eV (1% of their mean size). VASP's r²SCAN, on the same structures, differed from 23 barriers by a mean of 0.005 eV (0.5% of their mean size). The test of a top's order left 13 voids' barriers unchanged, 12 of them in metallic glasses. Three more, in trial cells of nitrides, gave no comparison, as the repeat found a lower start. No larger cell was tried.", "the_host": {"cells": "3 periodic cells with no surface, chosen from four or five for a low energy and no strong Bragg peak, though so small a cell can be partly ordered or demixed. Learned potentials quenched them from the melt (NEP89, under 1 GPa, at about 200 and 600 K/ps; PET-MAD-S 1.6 at about 1000 K/ps), with springs to keep hot anions from pairing. The learned PET-MAD-S 1.6 annealed each briefly and kept whichever of 550 or more local disturbances, swaps of unlike atoms among them, lowered it, and r²SCAN relaxed it to about zero stress. Such a glass can still settle further, and a deposited film can be more porous, less pure or crystalline.", "atoms_in_a_cell": {"N": 20, "W": 80}, "in_r²SCAN_without_spin": {"density_g_cm3": 17.42, "one_cell's_rough_bulk_modulus_GPa": 300, "states_at_the_Fermi_level_per_eV_and_atom": 0.53, "mean_Bader_charges_e": {"N": -1.56}}}, "over_the_hops": {"on_W_sites": {"substitution_energy_eV": {"count": 4, "mean": {"r²SCAN": 1.05, "PBEsol": 0.98, "RPBE": 1.18}, "r²SCAN's_range": [0.37, 2.08], "r²SCAN's_standard_error": 0.37, "methods'_agreement_beyond_0.05_eV": {"on_each_member's_sign": {"agree": 4, "disagree": 0}, "on_each_pair's_order": {"agree": 6, "disagree": 0}}}, "binding_to_the_vacancy_eV": {"count": 2, "mean": {"r²SCAN": 0.88, "PBEsol": 0.88, "RPBE": 0.88}, "r²SCAN's_range": [0.66, 1.09], "r²SCAN's_standard_error": 0.22, "methods'_agreement_beyond_0.05_eV": {"on_each_member's_sign": {"agree": 2, "disagree": 0}, "on_each_pair's_order": {"agree": 1, "disagree": 0}}}, "barrier_eV": {"count": 1, "mean": {"r²SCAN": 0.5, "PBEsol": 0.43}, "methods'_agreement_beyond_0.05_eV": {"on_each_member's_sign": {"agree": 1, "disagree": 0}}}, "activation_over_the_host's_own_atom_eV": {"count": 1, "mean": {"r²SCAN": -1.65, "PBEsol": -1.6, "RPBE": -1.66}, "methods'_agreement_beyond_0.05_eV": {"on_each_member's_sign": {"agree": 1, "disagree": 0}}}}}, "hops": [{"hop": 1, "cell": 1, "between_sites_of": "W", "barrier_eV": {"r²SCAN": 0.5, "PBEsol": 0.43}, "end_over_start_eV": {"r²SCAN": -0.14, "PBEsol": -0.17, "RPBE": -0.16}, "substitution_energy_eV": {"r²SCAN": 1.05, "PBEsol": 1.04, "RPBE": 1.26}, "binding_to_the_vacancy_eV": {"r²SCAN": 0.66, "PBEsol": 0.67, "RPBE": 0.66}, "activation_over_the_host's_own_atom_eV": {"r²SCAN": -1.65, "PBEsol": -1.6, "RPBE": -1.66}, "barrier_of_the_host's_own_atom_eV": {"r²SCAN": 1.49, "PBEsol": 1.36, "RPBE": 1.4}, "vacancy's_formation_energy_with_no_guest_eV": {"r²SCAN": 2.78, "PBEsol": 2.84, "RPBE": 2.61}, "log10_of_the_hop's_rate_per_s": {"100 °C": {"r²SCAN": 6.1, "PBEsol": 7.0, "RPBE": 7.6, "spread": 1.5}, "400 °C": {"r²SCAN": 9.4, "PBEsol": 9.9, "RPBE": 10.2, "spread": 0.8}}, "in_r²SCAN": {"with_no_vacancy": {"distance_from_the_site_Å": 0.1, "neighbours": {"W": {"count": 12, "shortest_Å": 2.65, "mean_Å": 2.85}}, "charge_e": -0.09, "volume_Å³": 16.2, "moment_μB": 0.0}, "at_the_start": {"neighbours": {"W": {"count": 11, "shortest_Å": 2.64, "mean_Å": 2.91}}, "charge_e": -0.04, "volume_Å³": 18.1, "moment_μB": 0.0, "atoms_near": "W -1.37 -1.77 1.39; W 1.67 1.36 -1.77; W -2.64 -0.48 -0.82; W 2.76 -0.01 0.52; W -0.72 2.43 -1.24; W 0.75 0.03 2.72; W -0.54 -0.32 -2.77; W 1.24 2.41 1.05; W 2.02 -1.66 -1.62; W -0.56 -2.74 -1.39; W 1.89 -2.25 1.77"}, "at_the_top": {"neighbours": {"W": {"count": 11, "shortest_Å": 2.66, "mean_Å": 3.03}}, "charge_e": 0.06, "volume_Å³": 18.6, "moment_μB": 0.0, "atoms_near": "W -0.77 -2.40 0.86; W -0.17 1.95 -1.81; W 1.84 1.91 0.63; W -2.11 -1.16 -1.34; W 1.42 -0.55 2.30; W 2.15 0.74 -2.18; W 3.17 -0.55 0.01; W 0.05 -0.88 -3.12; W -0.65 3.21 0.71; W -2.97 1.47 -0.48; W -3.18 -0.68 1.18; W -1.55 -0.72 3.13; W 0.13 1.79 3.11"}, "moving_most_across_the_top": "the guest", "at_the_end": {"neighbours": {"W": {"count": 11, "shortest_Å": 2.74, "mean_Å": 2.87}}, "charge_e": -0.17, "volume_Å³": 18.0, "moment_μB": 0.0}, "jump_Å": 1.97, "neighbours_left_behind": 6, "other_atoms_that_moved_over_1_Å": [], "band": [[0.0, 0.0], [0.0, 0.05], [0.3, 0.14], [0.9], [1.5, 0.07], [1.9, -0.19], [2.0, -0.28]], "moved_with_spin": false, "rise_in_the_cell's_pressure_from_start_to_top_GPa": -0.18, "estimated_change_at_a_relaxed_volume_eV": {"barrier": -0.01}}}, {"hop": 2, "cell": 1, "between_sites_of": "W", "no_barrier": "From both sites the guest relaxed to within 1 Å of one place, so it makes no hop between them.", "no_binding": "The guest's places with and without the vacancy are 2.5 Å apart, so the difference between two sites would count as binding.", "doubts": ["At the start, the guest lies over 1 Å from its place in the hop of the host's own atom."], "substitution_energy_eV": {"r²SCAN": 2.08, "PBEsol": 2.03, "RPBE": 2.06}, "barrier_of_the_host's_own_atom_eV": {"r²SCAN": 0.72, "PBEsol": 0.54, "RPBE": 0.64}, "vacancy's_formation_energy_with_no_guest_eV": {"r²SCAN": 2.78, "PBEsol": 2.98, "RPBE": 2.64}, "in_r²SCAN": {"with_no_vacancy": {"distance_from_the_site_Å": 0.4, "neighbours": {"N": {"count": 2, "shortest_Å": 2.51, "mean_Å": 2.51}, "W": {"count": 10, "shortest_Å": 2.68, "mean_Å": 2.92}}, "charge_e": 0.17, "volume_Å³": 16.9, "moment_μB": 0.0}, "at_the_start": {"neighbours": {"W": {"count": 12, "shortest_Å": 2.74, "mean_Å": 3.0}}, "charge_e": -0.01, "volume_Å³": 19.2, "moment_μB": 0.0, "atoms_near": "W -1.44 2.33 0.02; W 2.58 -0.92 -0.53; W -2.59 -0.12 1.32; W -0.48 -1.15 2.66; W 1.18 -2.50 1.05; N -1.01 0.46 -2.77; W 0.86 -0.21 -2.89; W -0.24 1.63 2.54; W 1.70 2.41 0.82; W 0.34 -2.65 -1.53; W 1.67 1.98 -1.72; W 2.15 0.05 2.34; W -1.68 -2.66 0.56; N -1.70 -2.60 -1.62"}}}, {"hop": 3, "cell": 2, "between_sites_of": "W", "no_barrier": "From both sites the guest relaxed to within 1 Å of one place, so it makes no hop between them.", "substitution_energy_eV": {"r²SCAN": 0.7, "PBEsol": 0.73, "RPBE": 0.91}, "binding_to_the_vacancy_eV": {"r²SCAN": 1.09, "PBEsol": 1.1, "RPBE": 1.1}, "barrier_of_the_host's_own_atom_eV": {"PBEsol": 0.3, "RPBE": 0.37}, "vacancy's_formation_energy_with_no_guest_eV": {"r²SCAN": 1.91, "PBEsol": 2.06, "RPBE": 1.84}, "in_r²SCAN": {"with_no_vacancy": {"distance_from_the_site_Å": 0.0, "neighbours": {"W": {"count": 11, "shortest_Å": 2.69, "mean_Å": 2.89}}, "charge_e": -0.14, "volume_Å³": 18.1, "moment_μB": 0.0}, "at_the_start": {"neighbours": {"W": {"count": 10, "shortest_Å": 2.75, "mean_Å": 2.97}}, "charge_e": -0.06, "volume_Å³": 20.6, "moment_μB": 0.0, "atoms_near": "W 1.66 2.06 0.76; W -1.32 -2.32 0.99; W 1.20 -0.84 2.44; W -2.57 -1.00 -0.98; W -0.84 0.68 -2.72; W -0.10 -2.45 -1.62; W -0.60 2.68 -1.06; W 2.04 1.27 -1.87; W 1.61 -2.67 0.55; W 3.24 -0.28 0.31"}}}, {"hop": 4, "cell": 3, "between_sites_of": "W", "no_barrier": "From both sites the guest relaxed to within 1 Å of one place, so it makes no hop between them.", "no_binding": "Beside the vacancy the guest led to an arrangement that is lower for the host's own atom too, and that gain would count as binding.", "substitution_energy_eV": {"r²SCAN": 0.37, "PBEsol": 0.12, "RPBE": 0.5}, "barrier_of_the_host's_own_atom_eV": {"r²SCAN": 0.61, "PBEsol": 0.49, "RPBE": 0.56}, "vacancy's_formation_energy_with_no_guest_eV": {"r²SCAN": 2.11, "PBEsol": 2.2, "RPBE": 1.99}, "in_r²SCAN": {"with_no_vacancy": {"distance_from_the_site_Å": 0.5, "neighbours": {"N": {"count": 1, "shortest_Å": 2.49, "mean_Å": 2.49}, "W": {"count": 8, "shortest_Å": 2.67, "mean_Å": 2.86}}, "charge_e": -0.17, "volume_Å³": 20.0, "moment_μB": 0.0}, "at_the_start": {"neighbours": {"W": {"count": 8, "shortest_Å": 2.69, "mean_Å": 3.05}}, "charge_e": -0.11, "volume_Å³": 23.0, "moment_μB": 0.0, "atoms_near": "W -1.37 -0.14 2.31; W 0.74 -0.76 -2.52; W 2.14 1.86 -0.87; W 0.76 -2.63 1.38; W 1.34 1.98 1.99; N 2.50 -1.43 1.18; W -1.57 -1.88 -2.01; W -2.52 -2.02 0.54; N -1.68 2.19 -1.94; W -1.30 2.74 1.58; N 0.69 3.26 -1.02"}}}], "run_times": ["r²SCAN relaxations and elastic bands in our DFT code, for a hop into a vacancy, 3 runs (99 atoms): 30 to 52 s each on one H200.", "searches for lower electronic states, and single points in r²SCAN, PBEsol and RPBE, in our DFT code, 7 runs (99 to 100 atoms): 28 to 94 s each on one H200.", "a search for paths on the learned potential PET-MAD-S 1.6, 4 runs (99 atoms): 44 to 431 s each on 4 vCPUs (AMD EPYC).", "r²SCAN relaxations and elastic bands in our DFT code, for a hop into a vacancy, 5 runs (99 atoms): 16 to 37 s each on one H100.", "searches for lower electronic states, and single points in r²SCAN, PBEsol and RPBE, in our DFT code, 8 runs (99 to 100 atoms): 30 to 92 s each on one H100.", "r²SCAN relaxations in our DFT code, of a guest on the host's site, 4 runs (100 atoms): 184 to 376 s each on 8 vCPUs (Intel Xeon).", "r²SCAN relaxation of an element's crystal in our DFT code, 2 runs (1 to 2 atoms): 9 to 33 s each on 8 vCPUs (AMD EPYC).", "PBEsol relaxation of an element's crystal in our DFT code, 2 runs (1 to 2 atoms): 7 to 26 s each on 8 vCPUs (AMD EPYC).", "RPBE relaxation of an element's crystal in our DFT code, 2 runs (1 to 2 atoms): 8 to 28 s each on 8 vCPUs (AMD EPYC)."]}